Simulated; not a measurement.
{"formula": "Ba2ThTcO6", "space_group": "Fm-3m", "property": "altermagnetism and spin splitting", "method": {"name": "r²SCAN", "program": "dft", "known_error": "Its classing of a given order agreed with a second analysis for all 137 antiferromagnets in our tests, so it is as sure as the calculated order and structure."}, "notes": ["These values belong to the calculated collinear order, which may well not be the real one, and another order would have others.", "The values leave out spin–orbit coupling.", "The remaining notes are on the crystal's structure and ground state.", "r²SCAN can choose the wrong magnetic order, or give one to a crystal that really has none."], "caution": "The crystal's structure or ground state is in some doubt; see the notes after the results.", "values": {"is_altermagnet": false, "largest_spin_moment_within_a_sphere_μB": 1.69}, "structure": {"cell": {"a": 8.585}, "sites": [["Ba", "8c", 0.25, 0.25, 0.25], ["Th", "4a", 0, 0, 0], ["Tc", "4b", 0.5, 0.5, 0.5], ["O", "24e", 0.265, 0, 0]], "relaxed_in": "r²SCAN", "starting_structure": "a calculated one from the Alexandria database"}, "ground_state": {"method": "r²SCAN", "program": "dft", "energy_above_hull_meV_per_atom": 55, "magnetic_order": "antiferromagnetic"}, "notes_on_the_results": {"notes": ["In the calculated order, spins are opposed in 2/3 of the Tc–Tc pairs at 6.07 Å and in none at 8.59 Å. The real crystal's pattern can be another.", "It isn't an altermagnet, since a translation takes one spin's atoms to the other's, which makes the two spins' bands the same at every k-point. None of the orders that were searched is one.", "The remaining notes are on the crystal's structure and ground state.", "Without a U, the gap in r²SCAN of a compound with moments on an open d shell can be several times too narrow."]}}